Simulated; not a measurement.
{"formula": "V5Ru6Pd", "space_group": "Immm", "property": "orbital make-up of the electronic states", "method": {"name": "r²SCAN, with Löwdin's projections of the states", "program": "our DFT code", "known_error": "In our tests on 61 crystals, our DFT code and VASP agreed within 0.05 eV on a centre and 1 point on a share nine times in ten, but another choice of orbitals often changes a share by 10 to 60% of itself, and typically moves a centre by 0.1 eV, or by 0.3 for an early metal's d and 0.7 for a metal's p."}, "notes": ["Our DFT code projects the states on free atoms' orbitals, made orthogonal by Löwdin's method, and our own script averages over energy, so counts and shares are approximate.", "A shell's centre is the mean energy of the middle 80% of its filled states, over all its element's atoms, and its marks are the means around their 10% and 90% points. Its count includes its share of the bonds, so a formally empty shell has one too.", "Energies are from the Fermi level, and states are counted down to −12 eV, or −17 for V 3d. A shell may have gaps between its marks, so its centre is a mean and needn't be a level. Weight in a distant band can pull a mark far out, and the centre too.", "Densities of states are of both spins, and are converged to about 5%, except beside narrow peaks and in dips. Those at the Fermi level are averaged over about 0.1 eV, so beside a steep edge they take in its tail.", "The rest of the states lies in shells that aren't named, such as most elements' outer s, or in no orbital, as between the atoms. Most metals' empty p shells aren't projected on, so their neighbours' counts and shares take in part of that weight.", "The remaining notes are on the crystal's structure and ground state.", "r²SCAN can give a metal moments that are too large, or that the real one lacks, and can choose the wrong order."], "structure": {"cell": {"a": 4.174, "b": 6.287, "c": 12.404}, "sites": [["V", "2a", 0, 0, 0], ["V", "4i", 0, 0, 0.351], ["V", "4j", 0.5, 0, 0.1768], ["Ru", "4h", 0, 0.2784, 0.5], ["Ru", "8l", 0, 0.2315, 0.1715], ["Pd", "2d", 0.5, 0, 0.5]], "relaxed_in": "r²SCAN", "starting_structure": "a calculated one from the Alexandria database"}, "values": {"filled_shells": {"V 3d": {"electrons_per_atom": 3.8, "centre_eV": -2.74, "lower_mark_eV": -5.0, "upper_mark_eV": -0.5}, "Ru 4d": {"electrons_per_atom": 7.3, "centre_eV": -3.29, "lower_mark_eV": -5.2, "upper_mark_eV": -1.2}, "Pd 4d": {"electrons_per_atom": 9.2, "centre_eV": -3.7, "lower_mark_eV": -5.4, "upper_mark_eV": -1.1}}, "states_at_the_fermi_level_per_eV_per_atom": 0.72, "mean_states_per_eV_per_atom_in_ranges_from_the_fermi_level": {"−1.5 to 0 eV": 0.76, "−0.3 to 0 eV": 0.71, "0 to 0.3 eV": 0.99, "0 to 1.5 eV": 1.62}, "shares_at_the_fermi_level_percent": {"V 3d": 52, "Ru 4d": 35, "Pd 4d": 5, "the rest": 8}, "states_at_the_fermi_level_per_eV_per_atom_of_its_element": {"V 3d": 0.9, "Ru 4d": 0.51, "Pd 4d": 0.4}}, "ground_state": {"method": "r²SCAN", "program": "our DFT code", "energy_above_hull_meV_per_atom": 61, "magnetic_order": "ferromagnetic"}, "notes_on_the_results": {"notes": ["Within 1.5 eV of the Fermi level the density of states, per eV and atom and averaged over about 0.1 eV, is highest (2.07) at +0.90 eV. Within 1.5 eV of the Fermi level it is lowest (0.59) at −0.75 eV."]}, "run_times": {"this_property": ["Our DFT code, r²SCAN single point with density of states (12 atoms, 9×9×9 k-mesh, 17×17×17 k-mesh for the density of states, spin-polarised): 2.2 min on 16 vCPUs (AMD EPYC)."]}}